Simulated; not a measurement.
{"formula": "Cs2Pb(SO4)2", "space_group": "R-3m", "property": "band gap", "method": {"name": "HSE06, without phonons or spin–orbit coupling, but for the values that name the coupling", "program": "dft", "known_error": "In our tests on 56 compounds of Tl, Pb or Bi, HSE06 without spin–orbit coupling missed the measured gap by 0.5 eV on average, and was usually too wide."}, "notes": ["HSE06's band edges were sought on its k-mesh, at points where the ground state's bands lie at or near their edges, and where its own levels pointed to a narrower gap. So a place that symmetry doesn't fix is usually taken from those bands, and is only rough.", "The change that spin–orbit coupling makes to the gap is from HSE06 made self-consistent with it.", "In our tests on 16 gaps under 4 eV, HSE06 with the coupling was 0.2 eV narrower than measured on average, and it can be 1 eV narrower in an ionic crystal.", "Coordinates of k are in the reciprocal axes of the conventional cell."], "values": {"band_gap_eV": 5.86, "gap_type": "indirect", "valence_top_at": "near k = (0.33, 0.34, 0.21)", "conduction_bottom_at": "zone-boundary point k = (0.5, 0, 0.5)", "least_direct_gap_eV": 5.98, "least_direct_gap_at": "zone-boundary point k = (0.5, 0, 0.5)", "band_gap_with_spin_orbit_eV": 5.02, "least_direct_gap_with_spin_orbit_eV": 5.27}, "structure": {"cell": {"a": 5.715, "c": 23.186}, "sites": [["Cs", "6c", 0, 0, 0.203], ["Pb", "3a", 0, 0, 0], ["S", "6c", 0, 0, 0.3916], ["O", "6c", 0, 0, 0.3284], ["O", "18h", 0.1417, 0.8583, 0.5861]], "relaxed_in": "r²SCAN", "starting_structure": "a calculated one, made by putting other elements into a structure from the Materials Project or the Crystallography Open Database and relaxing it with the learned potential PET-OMat"}, "ground_state": {"method": "r²SCAN", "program": "dft", "energy_above_hull_meV_per_atom": 11, "band_gap_eV": 4.91, "band_gap_with_spin_orbit_eV": 4.06, "magnetic_order": "none"}, "run_times": {"this_property": ["HSE06 single point with band energies, 2 runs (13 atoms, 25 k-points): 16 s (bands at 4 k-points) and 17 s (bands at 5 k-points) on 16 vCPUs (Intel Xeon).", "HSE06+SOC single point with band energies (13 atoms, 25 k-points, bands at 4 k-points): 1.7 min on 16 vCPUs (Intel Xeon).", "Together these used 37 vCPU-minutes."]}}